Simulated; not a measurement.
{"material": "amorphous Sr₃₇Al₃₅Si₂₈ oxide", "family": "silicate glasses and oxynitrides", "design": {"base": "Al", "second": "Si", "second_percent": 28, "third": "Sr", "third_percent": 37, "fourth": null, "fourth_percent": 0, "nitrogen": 0}, "nominal_atomic_percent": {"Al": 14.26, "O": 59.27, "Si": 11.41, "Sr": 15.07}, "method": "One cell of this glass, which learned potentials quenched from the melt and DFT then relaxed. One cell's values scatter about the glass's. Springs kept the hot anions from pairing. So fast a quench leaves more disorder than a real glass has, and the composition may really crystallise or unmix. VASP then calculated the cells in r²SCAN+rVV10 at one k-point, without spin. A cell counts as relaxed if no force is over 0.15 eV/Å. A learned potential proposes how the ions follow a strain or a field, and directions in which it slides are pinned. That can leave one cell's modulus a fifth too high. The moduli are Voigt's averages, an upper bound. Neighbours are counted within 1.32 times the cation's usual distance to its three nearest anions, and their means are over the cations. The mean bond length averages each kind of bond's median. The formation energy is from the elements' crystals and molecules, whose runs had their own cutoff and k-meshes, with no correction. The electrons' responses are plain r²SCAN's. The spectrum is of independent electrons on a finer mesh, with the empty bands raised by HSE06's shift. Tauc's line is fitted where α is 30,000 to 200,000 per cm, and no gap is given where it ends well below the cells' lowest transitions. The index is at 633 nm, from ε∞ in a finite field, with that spectrum's dispersion.", "check_against_measurements": {"summary": "Against measurements on dense films and bulk glasses of oxides and oxynitrides, this method's mean error, and its root-mean-square error in a change, were: density 1% low and 5% (45 cases); Young's modulus 18% low and 21% (29 cases); index 1% high and 3% (34 cases); dielectric constant κ 3% low and 37% (76 cases); Tauc gap 13% low and 23% (31 cases, and 1 with no value). Over amorphous materials of all sorts, they were 1% high and 2% for 50 bond lengths, and 1% high and 13% for 53 coordination numbers. No formation energy or thermal conductivity was compared.", "properties": {"density": {"bar": "met", "least_change_taken_as_resolved": "12%"}, "Young's modulus": {"bar": "missed, with an error in a change of 21% (23% among films), against a bar of 11% and 64% for predicting no change", "least_change_taken_as_resolved": "26%"}, "refractive index": {"bar": "missed, with an error in a change of 4.1% among films, against a bar of 3.5% and 19% for predicting no change", "least_change_taken_as_resolved": "7%"}, "dielectric constant κ": {"bar": "missed, with an error in a change of 37% (45% among films), against a bar of 15% and 90% for predicting no change", "least_change_taken_as_resolved": "57%"}, "Tauc gap": {"bar": "missed, with an error in a change of 23%, against a bar of 9% and 39% for predicting no change", "least_change_taken_as_resolved": "26%"}, "mean bond length": {"bar": "missed, with an error in a change of 2.7% among films, against a bar of 2% and 22% for predicting no change", "least_change_taken_as_resolved": "4%"}, "mean coordination number": {"bar": "missed, with an error in a change of 13% (15% among films), against a bar of 10% and 69% for predicting no change", "least_change_taken_as_resolved": "17%"}}}, "atoms_in_the_cell": {"Al": 14, "O": 57, "Si": 11, "Sr": 14}, "density_g_per_cm3": 3.33, "youngs_modulus_gpa": 56.869, "mean_coordination": 4.846, "mean_bond_length_angstrom": 2.103, "formation_energy_ev_per_atom": -3.211, "bulk_modulus_gpa": 49.511, "shear_modulus_gpa": 21.73, "failures": [], "structure_from_the_learned_potential": {"cubic_cell_side_angstrom": 11.272, "positions_angstrom": {"Al": [[9.034, 2.161, 1.618], [2.964, 0.866, 9.531], [2.979, 4.638, 6.215], [9.379, 10.802, 0.198], [7.602, 2.591, 7.688], [2.553, 1.762, 1.379], [5.664, 10.766, 9.544], [1.603, 4.26, 8.892], [0.978, 0.825, 7.151], [7.936, 8.986, 9.587], [10.42, 3.305, 6.695], [11.245, 5.691, 6.582], [5.609, 7.619, 10.29], [0.578, 10.166, 9.531]], "O": [[10.995, 10.415, 11.005], [0.413, 4.227, 7.585], [2.284, 10.505, 9.832], [11.195, 11.11, 8.19], [1.987, 8.488, 5.902], [8.276, 9.444, 11.268], [10.122, 4.707, 5.668], [0.988, 2.469, 1.53], [5.146, 10.401, 2.459], [1.66, 5.925, 5.857], [8.554, 8.481, 5.401], [3.254, 1.676, 11.082], [7.109, 5.435, 5.064], [3.396, 4.74, 11.12], [7.527, 2.442, 0.702], [6.461, 3.796, 6.998], [9.37, 0.423, 1.699], [8.757, 0.772, 10.309], [3.194, 9.898, 4.111], [9.222, 3.164, 7.961], [5.44, 3.28, 4.554], [10.391, 6.604, 7.777], [4.507, 0.56, 8.75], [4.208, 1.057, 4.25], [11.081, 1.772, 6.206], [11.001, 7.384, 5.183], [5.695, 7.512, 0.79], [10.011, 3.169, 0.434], [10.182, 6.956, 10.411], [7.524, 1.159, 6.775], [4.106, 9.754, 6.614], [6.979, 2.602, 9.403], [7.057, 10.196, 8.65], [6.294, 5.172, 10.995], [4.589, 5.329, 6.019], [9.371, 8.755, 8.611], [0.65, 8.485, 9.019], [1.766, 7.243, 3.421], [0.832, 3.667, 10.392], [9.381, 2.78, 3.166], [9.698, 8.144, 2.986], [4.25, 6.714, 9.623], [10.498, 10.086, 4.756], [5.285, 5.21, 2.169], [7.093, 7.421, 9.387], [1.967, 11.208, 6.04], [4.936, 9.248, 10.079], [7.809, 6.174, 1.616], [3.032, 4.086, 7.858], [2.713, 0.221, 2.194], [1.791, 1.691, 8.48], [2.504, 7.249, 0.365], [3.592, 2.822, 2.479], [6.159, 0.529, 10.888], [2.852, 3.411, 4.934], [0.363, 5.091, 1.443], [1.825, 5.976, 9.34]], "Si": [[2.824, 9.891, 5.68], [2.926, 6.155, 10.512], [7.363, 1.543, 10.605], [4.0, 2.691, 4.058], [5.934, 4.505, 5.578], [3.917, 11.042, 3.224], [6.259, 5.976, 1.167], [9.912, 8.609, 4.522], [10.53, 7.651, 9.015], [1.364, 7.334, 4.932], [0.292, 3.689, 0.674]], "Sr": [[2.855, 5.423, 2.262], [7.38, 8.86, 2.175], [8.686, 5.13, 10.718], [5.282, 0.59, 6.521], [5.191, 3.17, 0.709], [10.964, 0.964, 3.738], [10.7, 1.904, 9.546], [9.073, 10.61, 6.902], [3.507, 9.486, 0.707], [3.028, 8.456, 8.371], [9.002, 5.088, 3.539], [0.057, 7.517, 1.203], [5.092, 4.451, 8.932], [8.028, 6.802, 6.904]]}}, "structure_relaxed_by_dft": {"cubic_cell_side_angstrom": 11.21, "positions_angstrom": {"Al": [[8.931, 2.16, 1.62], [2.939, 0.865, 9.5], [2.993, 4.66, 6.185], [9.281, 10.712, 0.197], [7.585, 2.593, 7.583], [2.528, 1.754, 1.41], [5.584, 10.687, 9.492], [1.633, 4.138, 8.846], [1.046, 0.822, 7.155], [7.84, 8.947, 9.488], [10.411, 3.222, 6.617], [11.181, 5.609, 6.566], [5.563, 7.534, 10.279], [0.562, 10.085, 9.512]], "O": [[10.897, 10.257, 10.988], [0.436, 4.15, 7.541], [2.255, 10.447, 9.816], [11.167, 11.066, 8.181], [1.907, 8.454, 5.911], [8.153, 9.382, 11.177], [10.13, 4.612, 5.591], [0.968, 2.477, 1.577], [5.122, 10.383, 2.469], [1.641, 5.905, 5.836], [8.491, 8.568, 5.304], [3.229, 1.635, 11.057], [7.1, 5.513, 4.946], [3.333, 4.672, 11.094], [7.465, 2.447, 0.655], [6.553, 3.889, 6.915], [9.273, 0.423, 1.679], [8.688, 0.734, 10.221], [3.191, 9.844, 4.135], [9.224, 3.069, 7.891], [5.459, 3.3, 4.522], [10.275, 6.552, 7.695], [4.44, 0.519, 8.662], [4.197, 1.067, 4.286], [11.109, 1.7, 6.13], [10.892, 7.34, 5.103], [5.625, 7.486, 0.85], [9.927, 3.152, 0.446], [10.069, 6.92, 10.335], [7.521, 1.176, 6.647], [4.199, 9.451, 6.566], [6.934, 2.586, 9.289], [6.956, 10.151, 8.541], [6.214, 5.202, 10.941], [4.607, 5.351, 5.985], [9.279, 8.721, 8.515], [0.615, 8.419, 8.961], [1.772, 7.247, 3.404], [0.823, 3.643, 10.369], [9.297, 2.773, 3.164], [9.643, 8.163, 2.912], [4.201, 6.651, 9.598], [10.556, 10.05, 4.7], [5.222, 5.161, 2.194], [7.01, 7.373, 9.302], [2.173, 11.11, 6.226], [4.896, 9.173, 10.061], [7.759, 6.138, 1.624], [3.075, 4.067, 7.81], [2.653, 0.222, 2.244], [1.769, 1.765, 8.498], [2.454, 7.195, 0.36], [3.589, 2.787, 2.479], [6.083, 0.537, 10.805], [2.859, 3.458, 4.89], [0.303, 5.091, 1.47], [1.786, 5.889, 9.274]], "Si": [[2.883, 9.757, 5.711], [2.87, 6.078, 10.461], [7.302, 1.533, 10.505], [4.018, 2.699, 4.057], [5.962, 4.553, 5.499], [3.887, 11.004, 3.25], [6.199, 5.948, 1.213], [9.878, 8.612, 4.45], [10.424, 7.599, 8.932], [1.325, 7.309, 4.91], [0.263, 3.685, 0.698]], "Sr": [[2.794, 5.374, 2.292], [7.31, 8.826, 2.204], [8.605, 5.1, 10.654], [5.367, 0.355, 6.477], [5.133, 3.153, 0.673], [10.926, 0.996, 3.657], [10.624, 1.905, 9.52], [9.112, 10.616, 6.818], [3.482, 9.4, 0.764], [2.988, 8.376, 8.379], [9.059, 5.115, 3.489], [0.035, 7.545, 1.14], [5.143, 4.504, 8.812], [7.884, 6.903, 6.811]]}}, "run_times": ["melt and quench on the learned potential PET-MAD-S 1.6 (with VASP's single points, to correct its pressure), 6 runs (96 to 101 atoms): 5,260 to 6,472 s each on 4 vCPUs (AMD EPYC).", "r²SCAN+rVV10 relaxation in VASP, 6 runs (96 to 101 atoms): 489 to 2,014 s each on 16 vCPUs (AMD EPYC, Intel Xeon).", "r²SCAN response to a field in VASP, 4 runs (98 to 101 atoms): 697 to 1,885 s each on 16 vCPUs (AMD EPYC, Intel Xeon).", "r²SCAN response to a field in VASP (again, by damped steps, as the Born charges had missed their sum rule), 2 runs (98 to 101 atoms): 2,375 to 2,899 s each on 16 vCPUs (AMD EPYC).", "r²SCAN+rVV10 force constants in VASP, 4 runs (98 to 101 atoms): 644 to 1,050 s each on 16 vCPUs (AMD EPYC).", "r²SCAN+rVV10 elastic constants in VASP, 6 runs (96 to 101 atoms): 613 to 1,692 s each on 16 vCPUs (AMD EPYC, Intel Xeon).", "HSE06 levels in VASP, 4 runs (98 to 101 atoms): 191 to 369 s each on 16 vCPUs (AMD EPYC).", "r²SCAN optical spectrum in VASP, 4 runs (98 to 101 atoms): 728 to 1,068 s each on 16 vCPUs (AMD EPYC, Intel Xeon)."]}